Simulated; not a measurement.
{"property": "core-level binding energies and their shifts (XPS)", "surface": "amorphous Al₂O₃ with 7.2 OH per nm²", "species": "SiMe3(OEt) (ethoxytrimethylsilane), adsorbed whole. Its O is bonded to 1 Al of the surface.", "structure_from": "r²SCAN+rVV10 in our DFT code relaxed it, after a search with a learned potential. It's the lowest structure found in which the adsorbate stays whole, and its reactions, which may lead lower, weren't searched for. In that functional it lies at -1.20 eV from the clean slab and the free adsorbate.", "series": ["Core levels after adsorption of trimethylsilyl compounds, Me3SiX, on amorphous Al₂O₃ with 7.2 OH per nm², changing the group X", "Core levels after adsorption of SiMe3(OEt) on hydroxylated amorphous oxides, changing the oxide"], "slab": "The slab was cut from a glass that the learned potential PET-MAD-S 1.6 quenched from the melt, and that r²SCAN+rVV10 relaxed to zero stress. Its lower part is held, and carries three split water molecules. That potential placed the water, and annealed the slab, and r²SCAN+rVV10 then chose among several forms. Here its cell has 36 Al, 62 O, 28 H, Si and 5 C in all, on 1.11 nm², which makes 0.90 of the added species per nm². This is one patch of 1.1 nm² of one glass, whose sites differ from each other and from other patches'. The clean face is metastable, as a rearranged form of a slab of 111 atoms lies about 1.0 eV lower in r²SCAN+rVV10.", "definition": "A binding energy is the energy that takes one electron out of that atom's core shell, with the other electrons relaxed and the nuclei held, as in the main line of an X-ray photoelectron spectrum (XPS). It counts from the clean face's vacuum level, with the substrate's own lines held where they are on the clean face, as spectra are aligned in practice. A measured spectrum counts from the sample's Fermi level, and so lies several eV lower, so it's the distances between the lines here, the substrate's included, that compare with one. A shift is this line less the other, so that a positive one is a higher binding energy. Its initial-state part is the change in the depth of the shell's Kohn–Sham level without a hole, and its final-state part is the rest, which is negative where the hole is better screened. Satellites, multiplets and vibrations are left out.", "method": "Plane-wave PAW DFT in VASP 6.6.1, in r²SCAN, HSE06 and PBEsol, all on that one structure, with a cutoff of 450 eV, real-space projectors, Gaussian smearing of 0.05 eV, the Γ point, and the Coulomb kernel cut off across the vacuum. The PAW files are Al_GW, O, H, Si_GW and C. Each energy is the difference of two self-consistent total energies, with and without the hole (ΔSCF). The hole is spherical and has no spin, and the rest of the core is frozen. The runs have no spin. The electron leaves the slab. Our own classical correction turns the thin slab, with a hole in every cell, into a thick solid with one hole. It treats the hole as a charge in a layered dielectric (after Komsa and Pasquarello, Phys. Rev. Lett. 110, 095505, 2013), whose permittivity is the slab's own answer to a field in r²SCAN. With a hole the bands' fillings are held, with few or no empty bands, so VASP's warnings of too few bands and of their order are expected. The energy is minimised until a step gains under 3 meV, or for at most 16 steps (twice, if those still gain over 30), in PBEsol from the ground state's orbitals, and then in each other functional from the last one's. That aims at the state which grows out of the ground state, though where the hole pulls an empty level down, electrons can drift into it. Charges are Bader's, from critic2, and count the hole's own. They're only a rough guide to a shift, since a hole makes its atom's basin swell, and the border between two atoms of one element moves easily. So a species' gain of Bader electrons overstates what the hole draws from the slab, most of all where its atom is bonded to the surface. A bond here is a distance within about 0.4 Å of the sum of two covalent radii.", "scale": "The calculation gives only differences, so each functional is made to match one measured line of each element, which no shift depends on: Si 2p3/2 at 107.1 eV in SiH4 gas (our estimate from the 107.3 eV that Ozaki et al., 2016 give for Si 2p, which we take for the doublet's centre); O 1s at 539.9 eV in H2O gas (as given by Ozaki et al., 2016); C 1s at 290.84 eV in CH4 gas (as given by Wang and Chong, 2025); Al 2p3/2 at 72.7 eV from the Fermi level in aluminium (as given by Preobrajenski et al., 2021), with HSE06 made to match r²SCAN on AlCl3 gas instead. ", "known_errors": "Our lab check was on OH, water and small molecules on oxides, half of them on TiO₂. r²SCAN missed 14 measured shifts between two lines of one element in one sample by 0.30 eV on average, or 11% of their mean size (HSE06 by 0.31 eV and PBEsol by 0.29 eV), and by 1.1 at most, and had the right sign in 14 of the 14 of 0.2 eV or more. It missed 4 distances between lines of unlike elements by 0.34 eV on average, or 0.16% (HSE06 by 0.26 eV and PBEsol by 0.53 eV), and by 0.5 at most. That met our own marks. It had no case like this one, with such a species on this sort of substrate, so these values' errors may be larger. The scale of Al is set in a metallic crystal, and carries over to other materials less well. On such scales r²SCAN's binding energies of gases were off from measurements by -0.1 to +0.1 eV for Sn, -1.2 to -0.3 eV for Ti, -1.1 to -0.3 eV for Cr, +0.3 to +0.4 eV for Fe and +0.2 to +0.9 eV for Co (at most 0.3%), and no other element was tested. A distance between such a line and another element's has that error too, and shifts between like compounds should be surer. On the molecules by which we chose the PAW files, r²SCAN's shifts differed on average from those of all-electron PySCF, whose whole core relaxes, by 0.18 eV for Si (7%; 6 molecules; 0.11 eV in the final-state part alone), 0.03 eV for O (2%; 8 molecules; 0.05 eV in the final-state part alone), 0.05 eV for C (1%; 10 molecules; 0.03 eV in the final-state part alone) and 0.15 eV for Al (6%; 6 molecules; 0.09 eV in the final-state part alone). In tests on a few insulators and semiconductors, a line moved by 0.03 eV on average and 0.16 at most with the holes twice as far apart, at the same coverage (21 holes, in PBEsol); by 0.03 eV on average and 0.10 at most with a thicker slab (9 holes, in PBEsol); by 0.01 eV on average and 0.08 at most with a finer k-mesh (15 holes, in PBEsol); by 0.03 eV on average and 0.13 at most with a cutoff of 600 eV and exact projectors (9 holes, in r²SCAN). Between our thin slabs of one compound, the distance of the substrate's own lines from each other varies by up to about 0.4 eV (0.7 in SrTiO₃). No shift of a surface species from a free molecule was checked against measurements, and such a one also has the error of the face's vacuum level. The lines are for this coverage, and include the field of the species in the other cells. In three PBEsol tests outside metals, a quarter of the coverage moved a line by 0.14 to 0.37 eV, or 14 to 27% of the species' change to the vacuum level. A line also depends on its structure: bonds 0.02 Å shorter moved one molecule's Hf 4f by 0.22 eV.", "substrate": {"about": "Its own lines are of a hole on one atom near the clean slab's middle, which is only 5 Å under its outermost atoms, moved by their initial-state shifts to the mean of that element's atoms there.", "binding_energy_eV": {"Al 2p3/2": {"r²SCAN": 79.2, "HSE06": 79.16, "PBEsol": 78.93}, "O 1s": {"r²SCAN": 536.03, "HSE06": 535.99, "PBEsol": 536.04}}, "standard_deviation_of_those_atoms'_levels_in_r²SCAN_eV": {"Al": 0.38, "O": 0.44}, "electronic_permittivity_in_the_slab's_middle_in_r²SCAN": 2.8, "change_of_the_vacuum_level_from_the_clean_face's_in_r²SCAN_eV": -0.75}, "lines": [{"line": "Si 2p3/2", "atom": "Si1", "which_is": "Si in SiMe3(OEt), bonded to O and 3 C", "atoms_like_it_with_itself": 1, "bond_lengths_ang": {"O": [1.74], "C": [1.86, 1.86, 1.86]}, "height_over_the_clean_face's_outermost_heavy_atom_ang": 1.4, "binding_energy_eV": {"r²SCAN": 106.75, "HSE06": 106.81, "PBEsol": 106.66}, "shifts": [{"from": "free SiMe3(OEt)'s Si bonded to O and 3 C", "eV": {"r²SCAN": 0.51, "HSE06": 0.54, "PBEsol": 0.43}, "initial-state_part_in_r²SCAN_eV": 1.27, "final-state_part_in_r²SCAN_eV": -0.76}], "in_r²SCAN": {"bader_charge_without_and_with_the_hole_e": [2.88, 2.1], "species'_gain_of_bader_electrons_with_the_hole": 0.08, "correction_for_the_hole's_images_already_included_eV": 3.22}}, {"line": "O 1s", "atom": "O2", "which_is": "O in SiMe3(OEt), bonded to C and Si, and to Al of the surface", "atoms_like_it_with_itself": 1, "bond_lengths_ang": {"C": [1.46], "Si": [1.74], "surface Al": [1.99]}, "height_over_the_clean_face's_outermost_heavy_atom_ang": 0.1, "binding_energy_eV": {"r²SCAN": 538.4, "HSE06": 538.4, "PBEsol": 538.4}, "shifts": [{"from": "the substrate's own line", "eV": {"r²SCAN": 2.37, "HSE06": 2.41, "PBEsol": 2.36}, "initial-state_part_in_r²SCAN_eV": 2.15, "final-state_part_in_r²SCAN_eV": 0.22}, {"from": "free SiMe3(OEt)'s O bonded to C and Si", "eV": {"r²SCAN": 1.07, "HSE06": 1.09, "PBEsol": 0.97}, "initial-state_part_in_r²SCAN_eV": 2.11, "final-state_part_in_r²SCAN_eV": -1.04}], "in_r²SCAN": {"bader_charge_without_and_with_the_hole_e": [-1.42, -0.83], "species'_gain_of_bader_electrons_with_the_hole": 0.1, "correction_for_the_hole's_images_already_included_eV": 3.08}}, {"line": "C 1s", "atom": "C3", "which_is": "C in SiMe3(OEt), bonded to 2 H, O and C", "atoms_like_it_with_itself": 1, "bond_lengths_ang": {"H": [1.09, 1.09], "O": [1.46], "C": [1.51]}, "height_over_the_clean_face's_outermost_heavy_atom_ang": 0.4, "binding_energy_eV": {"r²SCAN": 292.33, "HSE06": 292.41, "PBEsol": 292.22}, "shifts": [{"from": "free SiMe3(OEt)'s C bonded to 2 H, O and C", "eV": {"r²SCAN": 0.3, "HSE06": 0.34, "PBEsol": 0.2}, "initial-state_part_in_r²SCAN_eV": 1.26, "final-state_part_in_r²SCAN_eV": -0.96}], "in_r²SCAN": {"bader_charge_without_and_with_the_hole_e": [0.53, -0.58], "species'_gain_of_bader_electrons_with_the_hole": 0.09, "correction_for_the_hole's_images_already_included_eV": 3.08}}, {"line": "C 1s", "atom": "C4", "which_is": "C in SiMe3(OEt), bonded to 3 H and Si", "atoms_like_it_with_itself": 3, "bond_lengths_ang": {"H": [1.09, 1.09, 1.09], "Si": [1.86]}, "height_over_the_clean_face's_outermost_heavy_atom_ang": 2.1, "binding_energy_eV": {"r²SCAN": 289.8, "HSE06": 289.85, "PBEsol": 289.79}, "shifts": [{"from": "free SiMe3(OEt)'s C bonded to 3 H and Si", "eV": {"r²SCAN": 0.03, "HSE06": 0.06, "PBEsol": -0.03}, "initial-state_part_in_r²SCAN_eV": 0.77, "final-state_part_in_r²SCAN_eV": -0.74}], "in_r²SCAN": {"bader_charge_without_and_with_the_hole_e": [-0.68, -1.41], "species'_gain_of_bader_electrons_with_the_hole": 0.07, "range_of_the_like_atoms'_initial-state_shifts_from_this_one_eV": [-0.18, 0.08], "correction_for_the_hole's_images_already_included_eV": 3.29}}, {"line": "C 1s", "atom": "C5", "which_is": "C in SiMe3(OEt), bonded to 3 H and C", "atoms_like_it_with_itself": 1, "bond_lengths_ang": {"H": [1.09, 1.09, 1.09], "C": [1.51]}, "height_over_the_clean_face's_outermost_heavy_atom_ang": 0.4, "binding_energy_eV": {"r²SCAN": 290.51, "HSE06": 290.54, "PBEsol": 290.43}, "shifts": [{"from": "free SiMe3(OEt)'s C bonded to 3 H and C", "eV": {"r²SCAN": -0.01, "HSE06": 0.02, "PBEsol": -0.1}, "initial-state_part_in_r²SCAN_eV": 0.96, "final-state_part_in_r²SCAN_eV": -0.97}], "in_r²SCAN": {"bader_charge_without_and_with_the_hole_e": [-0.06, -1.1], "species'_gain_of_bader_electrons_with_the_hole": 0.07, "correction_for_the_hole's_images_already_included_eV": 3.08}}, {"line": "Al 2p3/2", "atom": "Al6", "which_is": "surface Al bonded to 5 O, and to O of the species", "atoms_like_it_with_itself": 1, "bond_lengths_ang": {"O": [1.83, 1.86, 1.87, 1.97, 2.17], "species O": [1.99]}, "height_over_the_clean_face's_outermost_heavy_atom_ang": -1.9, "binding_energy_eV": {"r²SCAN": 79.97, "HSE06": 79.95, "PBEsol": 79.66}, "shifts": [{"from": "the substrate's own line", "eV": {"r²SCAN": 0.77, "HSE06": 0.79, "PBEsol": 0.73}, "initial-state_part_in_r²SCAN_eV": 0.69, "final-state_part_in_r²SCAN_eV": 0.08}], "in_r²SCAN": {"bader_charge_without_and_with_the_hole_e": [2.52, 2.97], "correction_for_the_hole's_images_already_included_eV": 2.84}}], "agreement_of_the_functionals": {"shifts_whose_sign_they_agree_on": 5, "shifts_whose_sign_they_disagree_on": 0, "other_shifts_within_0.1_eV_of_zero_in_one_or_more": 2, "their_mean_span": "0.10 eV, or 14% of the shifts' mean size"}, "clean_face's_top_atoms'_binding_energies_in_r²SCAN_eV": ["O bonded to H and 2 Al, 1.3 Å deep: 537.32", "O bonded to H and 2 Al, 2.4 Å deep: 537.54", "Al bonded to 5 O, 1.4 Å deep: 79.40", "Al bonded to 5 O, 3.2 Å deep: 79.84", "O bonded to H and Al, 0.0 Å deep: 536.31", "O bonded to H and Al, 0.5 Å deep: 537.19", "O bonded to H and 3 Al, 2.9 Å deep: 537.35", "Al bonded to 6 O, 2.8 Å deep: 79.67", "O bonded to 3 Al, 2.8 Å deep: 535.97", "O bonded to 3 Al, 2.8 Å deep: 536.76", "Al bonded to 4 O, 3.0 Å deep: 79.31", "O bonded to 2 Al, 2.5 Å deep: 535.84"], "structure": {"about": "In Å, with z along the outward normal. The atoms with lines are numbered, and the rest of the species and the slab's nearest atoms follow.", "cell_ang": [[10.363, 0.0, 0.0], [-0.074, 10.699, 0.0], [0.0, 0.0, 25.0]], "atoms": ["Si1 0.00 0.00 0.00", "O2 -1.08 -0.20 -1.34", "C3 -2.49 -0.32 -0.96", "C4 -0.43 1.65 0.75", "C5 -2.98 -1.74 -0.95", "Al6 -0.61 -0.03 -3.27", "C -0.34 -1.40 1.19", "H 0.31 -1.26 2.06", "H -1.37 -1.45 1.55", "H -0.07 -2.35 0.73", "H 0.33 1.91 1.50", "H -1.40 1.66 1.25", "H -0.43 2.43 -0.01", "C 1.80 -0.06 -0.47", "H 2.34 -0.57 0.34", "H 1.96 -0.60 -1.40", "H 2.21 0.94 -0.58", "H -2.92 -2.17 -1.95", "H -2.41 -2.35 -0.24", "H -4.03 -1.76 -0.65", "H -3.06 0.30 -1.65", "H -2.59 0.14 0.03", "O 0.47 -1.51 -3.29", "O 0.71 1.19 -2.76", "O -2.15 -0.95 -3.79", "O -1.73 1.50 -3.80", "O 0.41 0.30 -5.16", "H 2.69 -2.77 -1.25", "H -1.30 -3.82 -1.80", "O 0.31 3.81 -1.88", "H 0.93 4.12 -1.21", "H 0.45 2.05 -2.38", "O 1.87 -3.25 -1.36", "Al -3.05 0.49 -4.37", "O -3.10 -3.73 -4.19", "O -4.69 0.91 -3.81", "H 3.01 2.67 -2.65", "Al 1.39 -1.28 -4.88", "H -5.20 2.17 -1.43", "O 2.70 -0.16 -4.16", "Al 1.75 1.37 -4.27", "O -0.59 -4.09 -2.37", "Al -2.15 -2.30 -4.93", "Al 0.99 -3.15 -2.84", "O 4.80 -1.91 -3.88", "Al -1.13 2.82 -4.80"]}, "run_times": ["the ground state of a slab in VASP, in PBEsol and then r²SCAN and then HSE06, with its answer to a field (132 atoms): 619 s on 16 vCPUs (AMD EPYC).", "a core hole of a slab in VASP, in PBEsol and then r²SCAN and then HSE06, 6 runs (132 atoms): 394 to 693 s each on 16 vCPUs (AMD EPYC)."]}